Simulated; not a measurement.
{"series": "Mg through openings in monolayer 1T-HfS₂", "what_changes": "the opening", "about": "These values are gathered from the members' own records, and the series may have further members that aren't given here. A pair of members is compared in the methods that have both. The methods disagree on it if two put it in opposite orders, each by more than any stated margin, and it's otherwise too close to tell if one is within that margin. Signs are counted likewise. A percentage is null where the mean size is within the margin. Agreement between methods doesn't show that they're right.", "quantities": [{"quantity": "the barrier for one neutral atom to pass through, from where it lands on the upper face (0 where it falls into the opening; a low one can hide a deep trap, as it leaves out the energy to get away), in eV", "methods_and_checks": ["Plane-wave PAW DFT in our DFT code, on a neutral, free-standing sheet. r²SCAN+rVV10 (in TaS₂ and NbS₂, rev-vdW-DF2) relaxed the minima and paths, which the learned potential PET-MAD-S 1.6 proposed, and the other functionals are single points at its structures. The barriers are unchecked, as we found no measured one for a metal's passage through a known opening. Against related measurements, mostly on supported sheets or bulk crystals, r²SCAN+rVV10 missed two of our marks. Taking a top under the free atom's energy plus 0.3 eV as passable, it gave 4 of 5 reported outcomes (3 of them inferred with DFT's help), but not the only one that was blocked, Au at bilayer silica. For K on graphene it gave a binding 46% (0.46 eV) stronger, and a height just over 7% lower, than those on graphite, against marks of 25% and 7%. It met our marks on 6 bond lengths in graphene's holes (1.2% off on average; 4 are EXAFS fits of N-doped carbon powders) and on adatoms' sites and magnetism (5 of 6 right, but not Co's site). The search can miss a lower path or minimum. A second one, with other random starts and twice the effort, moved 5 of 58 random cases' barriers by over 0.1 eV: one down by 0.4 eV (53%), and four up by 8 to 14%. Another learned potential led DFT to a barrier over 0.1 eV lower in 2 of 27 (by 4 to 5%), and to such a deeper minimum in 1 of 28 (by 7% of its binding). Cells about twice as large moved 10 barriers by 0.05 eV on average (1.5% of their mean, but 45% of the smallest), and their binding energies by up to 7%, though the cases that depend most on the k-mesh weren't among them. In 4 cases VASP, on the same structures, differed by up to 0.02 eV in the barrier (at most 8%) and up to 0.13 eV in the binding energy (29% of that one)."], "members": [{"member": "no defect", "note": "The finer k-mesh moved r²SCAN+rVV10's binding energy from 1.71 to 1.48 eV, so it probably depends on the cell's size too. On that mesh the guest leaves a band partly filled, which at this coverage costs an energy that a lone atom wouldn't pay. The finer k-mesh moved r²SCAN+rVV10's barrier from 3.69 to 4.07 eV, so it probably depends on the cell's size too. On that mesh the guest leaves a band partly filled, which at this coverage costs an energy that a lone atom wouldn't pay.", "r²SCAN+rVV10": 4.07, "HSE06+rVV10": 4.01, "rev-vdW-DF2": 3.68, "RPBE": 3.55}, {"member": "one S vacancy in the upper face", "note": "In r²SCAN+rVV10 the cell's moment is 2 μB at the upper landing and 0 at the top, so the barrier assumes that the spin changes freely on the way. The finer k-mesh moved r²SCAN+rVV10's barrier from 2.91 to 3.22 eV, so it probably depends on the cell's size too. On that mesh the guest leaves a band partly filled, which at this coverage costs an energy that a lone atom wouldn't pay.", "r²SCAN+rVV10": 3.22, "HSE06+rVV10": 3.26, "rev-vdW-DF2": 2.9, "RPBE": 2.91}, {"member": "two S vacancies, one in each face and as close as they can be", "r²SCAN+rVV10": 2.08, "HSE06+rVV10": 2.1, "rev-vdW-DF2": 1.73, "RPBE": 2.07}], "agreement": {"margin": 0.1, "all methods": {"on_each_member's_sign": {"agree": 3, "disagree": 0}, "on_each_pair's_order": {"agree": 3, "disagree": 0}}, "HSE06+rVV10 against r²SCAN+rVV10": {"on_each_member's_sign": {"agree": 3, "disagree": 0}, "on_each_pair's_order": {"agree": 3, "disagree": 0}, "mean_difference": 0.0, "mean_absolute_difference_as_percent_of_the_mean_size": 1.3, "mean_absolute_difference_in_changes_between_members_as_percent_of_their_mean_size": 5.0}, "rev-vdW-DF2 against r²SCAN+rVV10": {"on_each_member's_sign": {"agree": 3, "disagree": 0}, "on_each_pair's_order": {"agree": 3, "disagree": 0}, "mean_difference": -0.353, "mean_absolute_difference_as_percent_of_the_mean_size": 11.3, "mean_absolute_difference_in_changes_between_members_as_percent_of_their_mean_size": 3.5}, "RPBE against r²SCAN+rVV10": {"on_each_member's_sign": {"agree": 3, "disagree": 0}, "on_each_pair's_order": {"agree": 3, "disagree": 0}, "mean_difference": -0.28, "mean_absolute_difference_as_percent_of_the_mean_size": 9.0, "mean_absolute_difference_in_changes_between_members_as_percent_of_their_mean_size": 25.6}}}, {"quantity": "the atom's binding energy in the deepest minimum that was found at the opening with the sheet's atoms in their places, from the free atom (positive where it binds), in eV", "methods_and_checks": ["Plane-wave PAW DFT in our DFT code, on a neutral, free-standing sheet. r²SCAN+rVV10 (in TaS₂ and NbS₂, rev-vdW-DF2) relaxed the minima and paths, which the learned potential PET-MAD-S 1.6 proposed, and the other functionals are single points at its structures. The barriers are unchecked, as we found no measured one for a metal's passage through a known opening. Against related measurements, mostly on supported sheets or bulk crystals, r²SCAN+rVV10 missed two of our marks. Taking a top under the free atom's energy plus 0.3 eV as passable, it gave 4 of 5 reported outcomes (3 of them inferred with DFT's help), but not the only one that was blocked, Au at bilayer silica. For K on graphene it gave a binding 46% (0.46 eV) stronger, and a height just over 7% lower, than those on graphite, against marks of 25% and 7%. It met our marks on 6 bond lengths in graphene's holes (1.2% off on average; 4 are EXAFS fits of N-doped carbon powders) and on adatoms' sites and magnetism (5 of 6 right, but not Co's site). The search can miss a lower path or minimum. A second one, with other random starts and twice the effort, moved 5 of 58 random cases' barriers by over 0.1 eV: one down by 0.4 eV (53%), and four up by 8 to 14%. Another learned potential led DFT to a barrier over 0.1 eV lower in 2 of 27 (by 4 to 5%), and to such a deeper minimum in 1 of 28 (by 7% of its binding). Cells about twice as large moved 10 barriers by 0.05 eV on average (1.5% of their mean, but 45% of the smallest), and their binding energies by up to 7%, though the cases that depend most on the k-mesh weren't among them. In 4 cases VASP, on the same structures, differed by up to 0.02 eV in the barrier (at most 8%) and up to 0.13 eV in the binding energy (29% of that one)."], "members": [{"member": "no defect", "note": "The finer k-mesh moved r²SCAN+rVV10's binding energy from 1.71 to 1.48 eV, so it probably depends on the cell's size too. On that mesh the guest leaves a band partly filled, which at this coverage costs an energy that a lone atom wouldn't pay. The finer k-mesh moved r²SCAN+rVV10's barrier from 3.69 to 4.07 eV, so it probably depends on the cell's size too. On that mesh the guest leaves a band partly filled, which at this coverage costs an energy that a lone atom wouldn't pay.", "r²SCAN+rVV10": 1.48, "HSE06+rVV10": 1.19, "rev-vdW-DF2": 1.27, "RPBE": 0.95}, {"member": "one S vacancy in the upper face", "note": "The finer k-mesh moved r²SCAN+rVV10's barrier from 2.91 to 3.22 eV, so it probably depends on the cell's size too. On that mesh the guest leaves a band partly filled, which at this coverage costs an energy that a lone atom wouldn't pay.", "r²SCAN+rVV10": 1.77, "HSE06+rVV10": 1.75, "rev-vdW-DF2": 1.44, "RPBE": 1.16}, {"member": "two S vacancies, one in each face and as close as they can be", "r²SCAN+rVV10": 1.69, "HSE06+rVV10": 1.63, "rev-vdW-DF2": 1.38, "RPBE": 1.08}], "agreement": {"margin": 0.1, "all methods": {"on_each_member's_sign": {"agree": 3, "disagree": 0}, "on_each_pair's_order": {"disagree": 0, "too_close_to_tell": 1}}, "HSE06+rVV10 against r²SCAN+rVV10": {"on_each_member's_sign": {"agree": 3, "disagree": 0}, "on_each_pair's_order": {"disagree": 0, "too_close_to_tell": 1}, "mean_difference": -0.123, "mean_absolute_difference_as_percent_of_the_mean_size": 7.5, "mean_absolute_difference_in_changes_between_members_as_percent_of_their_mean_size": 93.1}, "rev-vdW-DF2 against r²SCAN+rVV10": {"on_each_member's_sign": {"agree": 3, "disagree": 0}, "on_each_pair's_order": {"disagree": 0, "too_close_to_tell": 1}, "mean_difference": -0.283, "mean_absolute_difference_as_percent_of_the_mean_size": 17.2, "mean_absolute_difference_in_changes_between_members_as_percent_of_their_mean_size": 41.4}, "RPBE against r²SCAN+rVV10": {"on_each_member's_sign": {"agree": 3, "disagree": 0}, "on_each_pair's_order": {"disagree": 0, "too_close_to_tell": 1}, "mean_difference": -0.583, "mean_absolute_difference_as_percent_of_the_mean_size": 35.4, "mean_absolute_difference_in_changes_between_members_as_percent_of_their_mean_size": 27.6}}}]}